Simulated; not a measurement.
{"formula": "SrMgP3O2N5", "space_group": "P2_1/c", "property": "point defect", "of": {"defect": "Li on Sr's site"}, "method": {"name": "r²SCAN supercell at one k-point, searched from several starting structures in PBEsol, corrected for its size, and set against HSE06's band edges", "program": "VASP 6.6.1, with our DFT code for the band edges and the permittivity, and pydefect 0.10.1 for the correction", "known_error": "Twenty-four acceptors' levels were 0.26 eV from measured ones on average, and mostly too deep, and localised holes were up to 0.8 eV too deep; formation energies were 0.5 eV off for Schottky and Frenkel pairs, nearly all in halides, and a like calculation of neutral oxygen vacancies was 0.8 eV off."}, "notes": ["Charges from +1 to −1 were calculated, in a supercell of 96 atoms whose images lie 9.6 Å apart. There, at one mean-value k-point, away from Γ, VASP relaxed ten defect structures with PBEsol, and then, with r²SCAN, the best at each charge that the defect held. A relaxation stops, often at its first step in the second functional, once it is predicted to gain under 4 meV more in the first or 8 meV in the second, and that gain is counted. One that runs out of steps may have up to 50 meV left. The size correction (after Kumagai and Oba) uses a static permittivity of 9.3 to 10.6 by axis.", "The remaining notes are on the crystal's structure and ground state.", "The gap in r²SCAN is typically 20 to 30% too narrow, by our tests."], "caution": "Some of these results are doubtful; see the notes after them.", "values": {"host_band_gap_eV": 5.62, "stable_charges": [0, -1], "further_charges_may_be_stable": true, "transition_levels": [{"charges": "0/-1", "above_valence_band_eV": 1.05, "below_conduction_band_eV": 4.56, "kind": "hole localised at the defect"}], "formation_energy_with_fermi_level_at_valence_band_top_eV": {"0": 2.51, "-1": 3.56}, "formation_energy_with_fermi_level_in_mid_gap_eV": 0.76, "growth_for_these_energies": {"favours_the_defect": "most", "chemical_potentials_from_elements_at_0_K_eV": {"Li": -1.8, "Sr": -3.68}, "in_equilibrium_with": ["N₂ gas at 1000 K and 1 bar", "elemental P", "solid Mg₄P₆ON₁₂ (structure by analogy)", "solid LiPN₂ from the Materials Project", "solid LiMgPO₄ from the Materials Project"]}, "unpaired_electrons": {"0": 1, "-1": 0}, "capture_of_a_carrier": {"charge_before": 0, "captures": "electron", "zero_phonon_line_eV": 4.56, "relaxation_energy_eV": 0.87, "mean_phonon_energy_meV": 97, "huang_rhys_factor": null, "classical_barrier_to_nonradiative_capture_eV": 3.95, "emission_peak_if_radiative_eV": 3.7, "emission_width_at_300_K_eV": 0.7}}, "structure": {"cell": {"a": 6.942, "b": 6.622, "c": 13.954, "beta": 118.42}, "sites": [["Sr", "4e", 0.0188, 0.2457, 0.3935], ["Mg", "4e", 0.4797, 0.0065, 0.115], ["P", "4e", 0.2242, 0.2406, 0.7102], ["P", "4e", 0.2408, 0.7245, 0.9116], ["P", "4e", 0.4366, 0.5172, 0.1195], ["O", "4e", 0.2125, 0.0917, 0.1298], ["O", "4e", 0.2788, 0.55, 0.4502], ["N", "4e", 0.0142, 0.6997, 0.7992], ["N", "4e", 0.2295, 0.5822, 0.0029], ["N", "4e", 0.3243, 0.0239, 0.6971], ["N", "4e", 0.3911, 0.2046, 0.3381], ["N", "4e", 0.4478, 0.6889, 0.8898]], "relaxed_in": "r²SCAN", "starting_structure": "a calculated one from the Materials Project"}, "ground_state": {"method": "r²SCAN", "program": "our DFT code", "energy_above_hull_meV_per_atom": 0, "magnetic_order": "none"}, "notes_on_the_results": {"notes": ["Aligned by the mean electrostatic potential, HSE06's valence-band top lies 0.65 eV below r²SCAN's, and its conduction-band bottom 0.20 eV above r²SCAN's, whose gap is 4.77 eV with the supercell's settings. Unless it is said below, a deep level stays put while those edges move, so its depth changes by that edge's shift.", "At the level (0/−1) the hole is localised on a single N (one with 1 Li, 1 Mg and 2 P neighbours). Its energy is taken from the orbital that it empties, in the distorted cell with that orbital filled, since r²SCAN would spread it out, and moves with the valence-band top from r²SCAN to HSE06. It isn't known whether the defect can turn positive, since no starting structure put a second hole into the first one's distortion.", "At a charge of −1, it has 5 N at 2.16 to 2.86 Å, where Sr had 3 O at 2.57 to 3.10 Å and 5 N at 2.61 to 3.04 Å (of which 3 O are now 3.32 to 4.10 Å away and 1 N is now 3.33 Å away), and lies 1.0 Å off the site. At a charge of 0 the defect has the localised hole. 50% of its orbital is on one N, with 37% in all on four more N nearby. The first N's 2 bonds to P, of 1.64 Å, lengthen by 0.03 Å, its bond to Li, of 2.21 Å, lengthens by 1.24 Å, and its bond to Mg, of 2.35 Å, lengthens by 0.03 Å. The N moves 0.40 Å relative to those neighbours.", "At a charge of 0 the defect can capture an electron from the conduction-band bottom, which frees 4.56 eV. The atoms then move, by 3.6 amu^½ Å in mass-weighted distance, and give 0.87 eV to phonons, so the emission peaks at 3.70 eV. Of that relaxation, 0.30 eV is the correction for the cell's size, mostly for the ions' polarisation beyond it. The motion and its forces are only those within the cell. By the forces that set off that motion, the phonons' mean energy is 97 meV, and so the Huang–Rhys factor is 8.9. That makes the band 0.68 eV wide at half its height in the cold, and 0.70 eV at 300 K. The two states' parabolas cross 4.0 eV up, which is the classical barrier to capture without light. Any error in HSE06's gap passes into these energies. Stiff modes rule the phonons' mean energy, and far softer ones the atoms' motion, so that Huang–Rhys factor can't be trusted. The electron is taken from its band's edge, though by this method it first traps itself in this crystal, by 0.66 eV, which would lower the zero-phonon line by as much. In our tests in GaN, this method's emission peaks were 0.15 to 0.9 eV too low.", "By this method a hole also traps itself in the perfect crystal, by 0.43 eV, so no more than the rest of its depth binds it to the defect.", "With the Fermi level at the valence-band top, the formation energy is 6.19 eV at a charge of +1. By these runs that charge is never stable, and in a larger cell the defect may not keep it.", "N₂ and O₂ are taken as no richer than at 1000 K and 1 bar, and all else is at 0 K. With the Fermi level less than 2.05 eV below the conduction-band bottom its energy is below zero, so it would form until it had pushed the Fermi level back.", "Only the nearest neighbours are listed, so longer bonds may be left out. HSE06 often makes so wide a gap too narrow, by a few tenths of an eV or, in the widest, by over 2 eV, so levels may lie further from one edge or both than is given, and one just inside the true gap may be missed. The edges' error also passes into the formation energies of charged states, and of those with a shallow or localised carrier."]}, "run_times": {"this_property": ["Our DFT code, r²SCAN single point (48 atoms, 18 k-points): 12 s on 16 vCPUs (Intel Xeon).", "Our DFT code, HSE06 single point with band energies (48 atoms, 8 k-points, bands at 1 k-point): 92 s on 16 vCPUs (AMD EPYC).", "Our DFT code, r²SCAN single point with band energies (48 atoms, 36 k-points, bands at 4 k-points): 18 s on 16 vCPUs (Intel Xeon).", "Our DFT code, r²SCAN DFPT Γ-point phonons, permittivity and Born charges with their ground state (48 atoms, 18 k-points, further k-points of its own for the field's response): 2.3 min on 16 vCPUs (AMD EPYC).", "pydefect, finite-size charge corrections, 26 runs: 2 to 4 s each on 4 vCPUs (AMD EPYC), summing to 68 s.", "Its runs, timed or not, include those on the perfect crystal, and any on an element, but not those behind its hull of competing phases."]}}